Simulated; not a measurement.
{"reaction": "NbF4(NEtMe) → NbF4 + NEtMe", "what": "Loss of NEtMe from (ethylmethylamido)tetrafluoroniobium as a radical, in the gas", "ligands": {"NEtMe": "ethylmethylamido"}, "about": "Each species is calculated as one uncharged molecule in vacuum, in its lowest form found, whatever its form in a real solid, liquid or vapour. Molecules are chosen to fill series, and some have never been made.", "series": ["Loss of X from NbF4X as a radical, in the gas", "Loss of NEtMe from Nb(NEtMe)Z4 as a radical, in the gas"], "method": {"program": "The DFT code, in Gaussian basis sets, with all electrons and scalar relativity (X2C).", "structures": "Shapes, conformers and spins were searched with the learned potential OrbMol-v2. The lowest few of each spin were then relaxed in PBE0-D3(BJ), which also gave the harmonic vibrations. That used x2c-TZVPPall on C and H, and the energies' basis on other atoms.", "energies": "Single points on those structures, each with a search for lower electronic states, in x2c-TZVPPall (quadruple zeta from K on) with added diffuse functions, and with no counterpoise correction. Open shells are unrestricted, and so is a singlet where that lowers it. Each species has the spin that is lowest in ωB97M-V, which is the main method. ωB97M(2) is a double hybrid. Its second-order term can fail badly for a partly filled d shell, above all in the first row.", "CCSD(T)": "On restricted Hartree–Fock orbitals, in x2c-TZVPPall, plus MP2's change on going to x2c-QZVPPall with added diffuse functions. Hf to Hg instead have cc-pwCVTZ-PP and cc-pwCVQZ-PP, with core potentials. The valence is correlated, with any shells just under it, and the rest is frozen. It isn't extrapolated to a complete basis.", "thermal_terms": "An ideal gas at 1 bar, of rigid rotors with PBE0-D3(BJ)'s unscaled harmonic vibrations. The entropy of modes under about 100 cm⁻¹ is damped by Grimme's formula. Only one conformer counts, so entropies and free energies of floppy molecules are rough. All the methods share these terms, and the spin–orbit shift.", "charges_and_bond_orders": "Intrinsic charges and spin populations come from the DFT code's own form of intrinsic atomic orbitals, and bond orders are Wiberg–Mayer indices in similar orbitals.", "spin_orbit_coupling": "Its shift is that of self-consistent two-component PBE0, in a triple-zeta basis with spin–orbit core potentials on heavy atoms. A light degenerate radical has its first-order lowering instead, and a free F, Cl or Br atom has its hydride's shift plus that lowering (an atom's from the DFT code's built-in PBE atom)."}, "check_against_measurements": "This reaction counts as unchecked, as the check had too few cases like it. On 30 measured transition metals' bond enthalpies (nearly all to F, Cl or methyl, and none of them to Zr or Hf), ωB97M-V is off by a mean of 18 kJ/mol (4.8%), and passes the marks that were set beforehand.", "check_of_the_search": "Of 139 random reactions that were searched again, with 2.5 times the effort and other random starts, 0 of 263 species and 2 of 32 saddles came out over 4 kJ/mol lower. The largest fall in a barrier was 41 kJ/mol (13%). The reaction enthalpies moved by a mean of 0.1 kJ/mol (0.04%). That leaves out 1 whose repeat hadn't ended.", "products_less_reactants": {"enthalpy_at_298_K_kJ_per_mol": {"ωB97M-V": 291.1, "PBE0-D3(BJ)": 289.4, "r²SCAN-D4": 298.0, "ωB97M(2)": 308.5, "CCSD(T)": 311.1}, "agreement": "The 5 values agree on its sign. They span 22 kJ/mol, or 7% of ωB97M-V's.", "its_parts_kJ_per_mol": {"ωB97M-V electronic energy": 304.2, "spin–orbit shift": -0.2, "PBE0-D3(BJ) zero-point energy": -14.5, "heating to 298 K": 1.6}, "PBE0-D3(BJ)_entropy_at_298_K_J_per_mol_K": 186, "ωB97M-V_Gibbs_energy_at_1_bar_kJ_per_mol": {"298 K": 236, "500 K": 196, "700 K": 157}, "D3(BJ)_dispersion's_part_of_PBE0's_value_kJ_per_mol": 16.1}, "the_broken_bond_in_PBE0-D3(BJ)": {"ligand": "NEtMe", "distances_Å": {"Nb–N": 1.907}, "bond_order": 1.17, "relaxed_force_constant_N_per_m": 404, "ligand's_intrinsic_charge_e": -0.08, "ligand's_Bader_charge_e": -0.3, "electronic_energy_to_part_the_unrelaxed_fragments_kJ_per_mol": 399, "their_relaxation_afterwards_kJ_per_mol": {"the rest": -85, "the ligand": -12}}, "ceilings_on_the_rate": {"method": "A rough ceiling, as no path was searched: the equilibrium constant, times the rate at which the two products would rejoin if every collision of hard spheres 5 Å across did so, and at most kT/h. A barrier to rejoining, a change of spin or the need to line up makes the real rate lower, perhaps by powers of ten. It's the forward rate alone, in the high-pressure limit, so a small molecule at a reactor's pressure can be far slower, and a surface far faster. The rates aren't checked against measurements, and an error of 10 kJ/mol changes one 8-fold at 300 °C. The methods share their entropies, whose error can be tenfold too, and isn't in the spread.", "200 °C": {"log10_of_the_rate_per_s": {"ωB97M-V": -12.5, "PBE0-D3(BJ)": -12.3, "r²SCAN-D4": -13.2, "ωB97M(2)": -14.4, "CCSD(T)": -14.7}, "spread_across_methods_in_powers_of_ten": 2.4, "in_ωB97M-V": {"set_by": "the products' parting", "ΔH_kJ_per_mol": 289, "log10_of_the_prefactor_of_exp(−ΔH/RT)_per_s": 19.5}}, "300 °C": {"log10_of_the_rate_per_s": {"ωB97M-V": -6.9, "PBE0-D3(BJ)": -6.7, "r²SCAN-D4": -7.5, "ωB97M(2)": -8.4, "CCSD(T)": -8.7}, "spread_across_methods_in_powers_of_ten": 2.0, "in_ωB97M-V": {"set_by": "the products' parting", "ΔH_kJ_per_mol": 288, "log10_of_the_prefactor_of_exp(−ΔH/RT)_per_s": 19.4}}, "400 °C": {"log10_of_the_rate_per_s": {"ωB97M-V": -2.9, "PBE0-D3(BJ)": -2.8, "r²SCAN-D4": -3.5, "ωB97M(2)": -4.3, "CCSD(T)": -4.5}, "spread_across_methods_in_powers_of_ten": 1.7, "in_ωB97M-V": {"set_by": "the products' parting", "ΔH_kJ_per_mol": 287, "log10_of_the_prefactor_of_exp(−ΔH/RT)_per_s": 19.4}}}, "species": [{"species": "NbF4(NEtMe)", "name": "(ethylmethylamido)tetrafluoroniobium", "formula": "C3H8F4NNb", "spin": "singlet", "starts_relaxed": {"by the learned potential": 32, "by DFT, until clearly higher": 2}, "in_PBE0-D3(BJ)": {"bonds_to_the_centre": [{"ligand": "F", "count": 2, "distances_Å": {"Nb–F": 1.863}, "bond_order": 0.8, "relaxed_force_constant_N_per_m": 389, "ligand's_intrinsic_charge_e": -0.47}, {"ligand": "F", "count": 2, "distances_Å": {"Nb–F": 1.885}, "bond_order": 0.75, "relaxed_force_constant_N_per_m": 362, "ligand's_intrinsic_charge_e": -0.5}, {"ligand": "NEtMe", "count": 1, "distances_Å": {"Nb–N": 1.907}, "bond_order": 1.17, "relaxed_force_constant_N_per_m": 404, "ligand's_intrinsic_charge_e": -0.08}], "angles_degrees": {"F–Nb–F": [86, 88, 89, 136, 166], "F–Nb–N": [97, 112]}, "centre's_charge_e": {"intrinsic": 2.02, "Bader": 2.95}, "dipole_moment_D": 4.77, "highest_filled_level_eV": -8.0, "orbital_gap_eV": 5.53, "zero_point_energy_kJ_per_mol": 313.7, "entropy_at_298_K_J_per_mol_K": 464, "strongest_harmonic_infrared_bands_[cm⁻¹,km/mol]": [[663, 305], [687, 159], [697, 241], [1021, 76], [3030, 58]], "atoms_Å": "Nb 0.000 0.000 0.000; F -0.867 -1.381 0.900; F -0.585 1.116 1.402; F 1.665 0.827 0.104; F 0.856 -1.285 -1.077; C -2.709 2.603 -0.981; C -2.485 1.106 -1.081; N -1.097 0.754 -1.366; C -0.624 1.022 -2.709; H -2.466 3.110 -1.915; H -2.097 3.025 -0.184; H -3.757 2.806 -0.755; H -3.112 0.664 -1.864; H -2.779 0.629 -0.142; H 0.391 0.647 -2.836; H -0.623 2.094 -2.924; H -1.266 0.516 -3.437"}}, {"species": "NbF4", "name": "niobium tetrafluoride", "formula": "F4Nb", "spin": "doublet", "⟨S²⟩_in_ωB97M-V": 0.751, "starts_relaxed": {"by the learned potential": 16, "by DFT, until clearly higher": 6}, "in_PBE0-D3(BJ)": {"bonds_to_the_centre": [{"ligand": "F", "count": 4, "distances_Å": {"Nb–F": 1.856}, "bond_order": 0.85, "relaxed_force_constant_N_per_m": 442, "ligand's_intrinsic_charge_e": -0.47}], "angles_degrees": {"F–Nb–F": [100, 130]}, "centre's_charge_e": {"intrinsic": 1.89, "Bader": 2.62}, "centre's_intrinsic_spin_population": 0.93, "dipole_moment_D": 0.0, "highest_filled_level_eV": -6.53, "orbital_gap_eV": 3.97, "zero_point_energy_kJ_per_mol": 21.6, "entropy_at_298_K_J_per_mol_K": 336, "strongest_harmonic_infrared_bands_[cm⁻¹,km/mol]": [[164, 59], [657, 118], [711, 485]], "atoms_Å": "Nb 0.000 0.000 0.000; F 0.040 1.350 -1.274; F -0.853 -0.076 1.647; F 1.773 0.017 0.551; F -0.960 -1.292 -0.924"}}, {"species": "NEtMe", "name": "ethylmethylaminyl radical", "formula": "C3H8N", "smiles": "CC[N]C", "spin": "doublet", "⟨S²⟩_in_ωB97M-V": 0.754}], "run_times": ["search over shapes, conformers and spins, with the learned potential OrbMol-v2, 3 runs (5 to 17 atoms): 16 to 163 s each on 4 vCPUs (AMD EPYC, Intel Xeon).", "PBE0-D3(BJ) relaxations and vibrations, in the DFT code (17 atoms): 348 s on 8 vCPUs (AMD EPYC).", "single points in four functionals, with PBE0's charges and bond orders, in the DFT code (17 atoms): 170 s on 8 vCPUs (AMD EPYC).", "PBE0-D3(BJ) relaxations and vibrations, in the DFT code, 2 runs (5 to 12 atoms): 32 to 573 s each on 4 vCPUs (AMD EPYC).", "single points in four functionals, with PBE0's charges and bond orders, in the DFT code, 2 runs (5 to 12 atoms): 47 to 49 s each on 4 vCPUs (AMD EPYC).", "PBE0 single points without and with spin–orbit coupling, in the DFT code (17 atoms): 20 s on 8 vCPUs (AMD EPYC).", "CCSD(T) in a triple-zeta basis, and MP2 in a quadruple-zeta one, in the DFT code (17 atoms): 781 s on 16 vCPUs (Intel Xeon).", "PBE0 single points without and with spin–orbit coupling, in the DFT code, 2 runs (5 to 12 atoms): 21 to 33 s each on 4 vCPUs (AMD EPYC).", "CCSD(T) in a triple-zeta basis, and MP2 in a quadruple-zeta one, in the DFT code, 2 runs (5 to 12 atoms): 94 to 115 s each on 8 vCPUs (AMD EPYC).", "PBE0-D3(BJ) single points of the two unrelaxed fragments, in the DFT code (5 atoms): 24 s on 4 vCPUs (AMD EPYC)."]}